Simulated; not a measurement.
{"formula": "TiMnFe2Ir2Al2", "space_group": "C2", "property": "magnetic moments under pressure", "method": {"name": "r²SCAN, from cells of slightly less and more volume with the shape and atoms relaxed, at 0 K", "program": "dft", "known_error": "In our tests of r²SCAN on three strongly magnetic metals, the net moment's fall with pressure was within 12% of the measured one in two of them, but three times too small in YFe₂, and in 29 crystals whose d ln m/d ln V was 1 or more, another meta-GGA found no magnetic order in half, and typically differed by a factor of two in the rest."}, "notes": ["The values leave out spin–orbit coupling.", "The remaining notes are on the crystal's structure and ground state.", "r²SCAN puts the magnetic metals Cr, Fe and Co too low in energy beside many of their compounds, so one that has been made can seem unstable, most of all where that element is among its competing phases.", "r²SCAN can give a metal moments that are too large, or that the real one lacks, and can choose the wrong order."], "values": {"log_moment_slope_with_log_volume": 1.72, "hydrostatic_bulk_modulus_GPa": 163}, "structure": {"cell": {"a": 5.881, "b": 6.238, "c": 5.838, "beta": 90.57}, "sites": [["Ti", "2a", 0, 0, 0], ["Mn", "2b", 0, 0.4922, 0.5], ["Fe", "4c", 0.245, 0.7441, 0.2595], ["Ir", "4c", 0.2497, 0.7467, 0.7491], ["Al", "2a", 0, 0.4989, 0], ["Al", "2b", 0, 0.997, 0.5]], "relaxed_in": "r²SCAN", "starting_structure": "a calculated one from the Open Quantum Materials Database"}, "ground_state": {"method": "r²SCAN", "program": "dft", "energy_above_hull_meV_per_atom": 67, "magnetic_order": "antiferromagnetic"}, "notes_on_the_results": {"notes": ["With 2% less and more volume (steps of 0.02 in ln V), and the shape and atoms relaxed, in the same magnetic order, the pressure changes by +3.38 and −3.14 GPa, which is a bulk modulus of 163 GPa. Each 1% of volume changes a by 0.23%, b by 0.59% and c by 0.19%, and the angles too.", "The integral of the spin density's size, which is 1.12 μB per atom, changes by −3.62% when squeezed and by +3.28% when stretched, so d ln m/d ln V is 1.72.", "The remaining notes are on the crystal's structure and ground state.", "The crystal's structure is within 0.1 Å of space group C222.", "The crystal's relaxation began in space group P-4m2 with 8 atoms in the primitive cell, and didn't keep that symmetry."]}, "run_times": {"this_property": ["r²SCAN relaxation in a fixed cell, 9 runs (16 atoms, 432 k-points, spin-polarised): from 82 s (2 steps) to 4.9 min (4 steps) on 16 vCPUs, summing to 18 min."]}}